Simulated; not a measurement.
{"formula": "Ag2GaSnSe4", "space_group": "I-4", "property": "orbital make-up of the electronic states", "method": {"name": "r²SCAN+rVV10, with Löwdin's projections of the states", "program": "our DFT code", "known_error": "In our tests on 61 crystals, our DFT code and VASP agreed within 0.05 eV on a centre and 1 point on a share nine times in ten, but another choice of orbitals often changes a share by 10 to 60% of itself, and typically moves a centre by 0.1 eV, or by 0.3 for an early metal's d and 0.7 for a metal's p."}, "notes": ["Our DFT code projects the states on free atoms' orbitals, made orthogonal by Löwdin's method, and our own script averages over energy, so counts and shares are approximate.", "The values leave out spin–orbit coupling."], "caution": "The crystal's structure or ground state is in some doubt; see the notes after the results.", "values": {"filled_shells": null, "shares_at_the_fermi_level_percent": null}, "structure": {"cell": {"a": 6.05, "c": 11.8}, "sites": [["Ag", "2a", 0, 0, 0], ["Ag", "2c", 0, 0.5, 0.25], ["Ga", "2b", 0, 0, 0.5], ["Sn", "2d", 0, 0.5, 0.75], ["Se", "8g", 0.2267, 0.2408, 0.3844]], "relaxed_in": "r²SCAN+rVV10", "starting_structure": "a calculated one from the Alexandria database"}, "ground_state": {"method": "r²SCAN+rVV10", "program": "our DFT code", "energy_above_hull_meV_per_atom": 103, "magnetic_order": "ferromagnetic", "kind_of_order_is_decided_in_this_method": false}, "notes_on_the_results": {"notes": ["A run for this analysis departs from the ground state's: a moment differs by 0.44 μB. So one of the two isn't converged, or they are in different states. For that reason its figures, which follow, don't count as the crystal's values. Filled states per atom, of the shells that this analysis covers, with their centre, and in brackets their mean energies around the 10% and the 90% mark: Ag 4d, 9.8 electrons at −4.24 eV (−5.21 to −2.43); Ga 4s, 1.0 electrons at −8.51 eV (−14.60 to −5.00); Ga 4p, 1.7 electrons at −6.87 eV (−13.98 to −2.51); Sn 5s, 1.6 electrons at −7.08 eV (−11.05 to −0.66); Sn 5p, 1.8 electrons at −5.14 eV (−13.54 to −2.42); Se 4p, 4.6 electrons at −3.79 eV (−6.41 to −1.50). Energies are from the Fermi level, and states are counted down to −12 eV, or −17 for Ga 4s, Ga 4p, Sn 5s, Sn 5p and Se 4p. A shell may have gaps between its marks, and a little weight in a distant band can pull either one far out.", "A run for this analysis departs from the ground state's: a moment differs by 0.44 μB. So one of the two isn't converged, or they are in different states. For that reason its figures, which follow, don't count as the crystal's values. States at the Fermi level, per eV and per atom of each element: Ag 4d 0.085, Ga 4s 0.040, Ga 4p 0.113, Sn 5s 0.974, Sn 5p 0.030 and Se 4p 0.617. So the states there are 4% Ag 4d, 1% Ga 4s, 3% Ga 4p, 24% Sn 5s, 1% Sn 5p, 60% Se 4p and 7% in other orbitals. All the states, of both spins, per eV and atom: 0.510 at the Fermi level. Below it they average 0.365 over 0.3 eV and 0.231 over 1.5 eV, and above it 0.415 and 0.156. Within 1.5 eV of the Fermi level, and averaged over about 0.1 eV, that density is highest (0.84) at −1.40 eV. Unaveraged, it is under 0.002, as in a gap or a very light band, from about +0.28 to +0.88 eV.", "The remaining notes are on the crystal's structure and ground state.", "The magnetic order is undecided, since no order with opposed spins was tried. DFT often gives a metal weak moments that the real one lacks, so this one's may not be real."]}, "run_times": {"this_property": ["Our DFT code, r²SCAN+rVV10 single point with density of states, 4 runs (8 atoms, 12×12×12 k-mesh for the density of states, spin-polarised): from 91 s (7×7×7 k-mesh) to 3.9 min (10×10×10 k-mesh) on 16 vCPUs (AMD EPYC), summing to 11 min."]}}